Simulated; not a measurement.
{"property": "XPS core-level shifts at a defect", "host": "Hf₀.₅Zr₀.₅O₂ in hafnia's polar orthorhombic form, with Hf and Zr in alternate (001) planes", "formula": "HfZrO4", "space_group": "Pc", "defect": "Al on a site of Hf next to Y on a site of Zr", "symbol": "Al_Hf–Y_Zr(-2)", "charge": -2, "series": ["Core-level shifts of Al in Hf₀.₅Zr₀.₅O₂ in hafnia's polar orthorhombic form, with Hf and Zr in alternate (001) planes", "Core-level shifts of Y in Hf₀.₅Zr₀.₅O₂ in hafnia's polar orthorhombic form, with Hf and Zr in alternate (001) planes", "Core-level shifts of the host's atoms around a guest on a site of Hf next to Y on a site of Zr in Hf₀.₅Zr₀.₅O₂ in hafnia's polar orthorhombic form, with Hf and Zr in alternate (001) planes"], "method": "Every value is calculated by DFT, and not measured, in the plane-wave PAW program VASP 6.6.1. The cell has 144 sites, on a lattice from r²SCAN in our DFT code, with one mean-value k-point, a cutoff of 410 eV and the PAW files Al_GW, Hf_sv_GW, O, Y_sv and Zr_sv. The start is the lowest state of this charge in an earlier search of many sites, shapes and spins, in r²SCAN and HSE06. Its relaxation is in the meta-GGA r²SCAN, as a closed shell. That state's bonds, charges and core levels are used to choose at most three atoms, within 5.5 Å of the defect. On that structure, r²SCAN, the screened hybrid HSE06 and the GGA PBEsol give each one's binding energy as the difference of two total energies (ΔSCF), without and with a whole core hole. Its electron leaves the cell, the valence electrons relax, and the atoms and the other core electrons are held. The hole has no spin, and there is no spin–orbit coupling. Such an energy holds a constant of the PAW file, so only its shift is given, from a reference in the same supercell. Our own code aligns each cell with the perfect one by its far atoms' core levels, and takes out the potential of a charged defect's images, as Kumagai and Oba's point charges (Phys. Rev. B 89, 195205) in the crystal's calculated static permittivity. Bader charges are from critic2, with the smooth valence density summed in the whole density's basins, so they can differ from all-electron ones. The warm-ups start from neutral atoms' density, which in a charged cell draws a harmless warning from VASP's mixer (BRMIX).", "definitions": "A positive shift is to a higher binding energy. It's that between two peaks of one sample, with one Fermi level, in the limit of few defects. A defect that moves the Fermi level also moves all the peaks together, which isn't counted. A charged defect's own potential is counted, with no screening by free carriers or by a nearby defect of the other sign. The initial-state part is from the Kohn–Sham core level in the ground state, and the screening part is the rest, which is negative where the electrons screen the hole better than at the reference. The final state is the one that an SCF with a closed shell reached, and there are no satellites, widths or intensities. Few atoms lie beside a dilute defect, so a shift doesn't show that its peak could be seen. A small v is a vacancy.", "lab_check": "This method missed its lab check, whose mark was a mean miss of 25%. On 36 shifts of a host's atom with one or two known bonds changed, r²SCAN's mean miss was 0.63 eV, or 56% of the measured shifts' mean size (59% in HSE06 and 52% in PBEsol). Of the 34 that were measured at 0.3 eV or more, it gave 33 the right sign and 1 almost no shift, but it gave the smaller shift of Si–H in silicon the wrong sign. All are lines of O, C, Si, Ge or As, so no metal's line was checked, and none was measured at a lone defect in a bulk crystal. They are of the same bond at a surface, at an interface or in a film, where its strain, screening and charge differ. Our shift was too large in 13 of the 14 where our defect was charged (mostly O–H), and too small in 15 of the 22 where it was neutral. On 6 shifts between two forms of a guest, mostly in heavily doped or implanted samples, r²SCAN's mean miss was 2.55 eV (89%), with every sign right. Most of that miss is from two shifts in SiO₂ between forms of opposite charge, which it made about 2.5 times too large.", "known_error": "In our tests in r²SCAN, a cell about twice as large moved 35 shifts at 16 charged defects by a mean 0.02 eV (1.5% of their mean size) and at most 0.08, and 12 shifts at 6 neutral ones by a mean 0.04 eV (6%) and at most 0.15, at a deep defect in silicon. A cutoff of 600 eV with harder PAW files for the light elements moved 20 shifts by a mean 0.01 eV (0.7%). Like atoms' core levels in the perfect cells differ by up to 0.04 eV, and mostly by under 0.01, so a shift of under 0.1 eV means little. Searching 61 defects again, with three times the random moves, found a lower state at 7 of their 183 stable charges (4%).", "notes": ["In our tests on a few gas molecules, the frozen core of this PAW file for Al put two Al 2p shifts a mean 0.15 eV (12%) off all-electron ΔSCF's in PySCF."], "lines": [{"line": "Al 2p", "atom": "Al1", "which": "the defect's own Al", "neighbours_in_r²SCAN": "6 O at 1.86 to 2.11 Å", "Bader_charge_in_r²SCAN_e": 2.52, "against": "the line of Al_Hf(-1) in the same crystal", "shift_eV": {"r²SCAN": -0.19, "HSE06": -0.2, "PBEsol": -0.19}, "agreement_between_methods": "The three methods agree on the sign. They span 0.01 eV, or 5% of their mean size.", "parts_in_r²SCAN_eV": {"initial_state": -0.2, "screening": 0.01}, "alignment_and_images_included_in_r²SCAN_eV": -0.18, "reference_sites_in_r²SCAN": [{"neighbours": "6 O at 1.89 to 2.12 Å", "Bader_charge_e": 2.52}]}, {"line": "Y 3d", "atom": "Y2", "which": "the defect's own Y", "neighbours_in_r²SCAN": "8 O at 2.13 to 3.04 Å", "Bader_charge_in_r²SCAN_e": 2.24, "against": "the line of Y_Hf(-1) in the same crystal", "shift_eV": {"r²SCAN": -0.03, "HSE06": -0.03, "PBEsol": -0.04}, "agreement_between_methods": "The three methods agree that it's within 0.1 eV of zero. They span 0.01 eV.", "parts_in_r²SCAN_eV": {"initial_state": -0.04, "screening": 0.01}, "alignment_and_images_included_in_r²SCAN_eV": -0.22, "reference_sites_in_r²SCAN": [{"neighbours": "7 O at 2.16 to 2.35 Å", "Bader_charge_e": 2.24}]}, {"line": "O 1s", "atom": "O3", "which": "the O whose bonds the defect changes most, or one of several such, which is on or near a site of its own, 1.9 Å from the nearest part of the defect", "neighbours_in_r²SCAN": "1 Al at 1.86 Å, 1 Hf at 2.07 Å and 1 Y at 2.32 Å", "Bader_charge_in_r²SCAN_e": -1.45, "against": "the line of O on the same kind of site in the perfect crystal", "shift_eV": {"r²SCAN": -0.69, "HSE06": -0.74, "PBEsol": -0.66}, "shift_from_the_mean_line_of_all_its_sites_eV": {"r²SCAN": -0.91, "HSE06": -0.98, "PBEsol": -0.89}, "agreement_between_methods": "The three methods agree on the sign. They span 0.08 eV, or 11% of their mean size.", "parts_in_r²SCAN_eV": {"initial_state": -0.83, "screening": 0.14}, "alignment_and_images_included_in_r²SCAN_eV": -0.4, "reference_sites_in_r²SCAN": [{"share": 0.25, "neighbours": "2 Hf at 2.12 to 2.24 Å and 2 Zr at 2.15 to 2.26 Å", "Bader_charge_e": -1.34, "shift_from_the_mean_eV": 0.21}, {"share": 0.25, "neighbours": "2 Hf at 2.13 to 2.25 Å and 2 Zr at 2.13 to 2.26 Å", "Bader_charge_e": -1.34, "shift_from_the_mean_eV": 0.23}, {"is_this_atom's": true, "share": 0.25, "neighbours": "2 Hf at 2.04 to 2.13 Å and 1 Zr at 2.17 Å", "Bader_charge_e": -1.32, "shift_from_the_mean_eV": -0.22}, {"share": 0.25, "neighbours": "2 Zr at 2.04 to 2.16 Å and 1 Hf at 2.13 Å", "Bader_charge_e": -1.32, "shift_from_the_mean_eV": -0.22}]}], "structure_in_r²SCAN": {"shape": "One Al lies on a 7-fold site of Hf, with 6 O at 1.86 to 2.11 Å. One Y lies on a 7-fold site of Zr, with 8 O at 2.13 to 3.04 Å. Those two atoms are 3.64 Å apart.", "largest_force_eV_per_Å": 0.02, "triplet_above_the_closed_shell_at_this_structure_and_k_point_eV": 4.57, "nearest_and_most_shifted_atoms": {"columns": "atom, x, y and z (Å from the defect's middle), Bader charge (e), and initial-state shift (eV; Al 2p, O 1s, Y 3d and Zr 3d) from its own site in the perfect crystal, or for one of the defect's own atoms from its reference", "rows": ["Al1 0.215 -1.234 1.320 +2.52 -0.20", "Y2 -0.215 1.234 -1.320 +2.24 -0.04", "O3 -0.854 0.115 0.605 -1.45 -0.83", "O4 0.592 -0.371 2.958 -1.41 -0.43", "O5 1.728 -0.310 0.432 -1.41 -0.40", "O6 -1.221 -2.282 2.240 -1.42 -0.48", "O7 1.342 -2.656 2.376 -1.38 -0.34", "O8 0.991 -2.620 -0.069 -1.41 -0.57", "O9 0.666 -0.458 -2.277 -1.33 -0.65", "O10 1.192 2.404 -0.073 -1.35 -0.50", "O11 -2.090 0.282 -2.205 -1.34 -0.52", "O12 -1.535 2.673 -0.059 -1.36 -0.37", "O13 -1.357 2.743 -2.705 -1.36 -0.55", "O14 1.391 2.397 -2.712 -1.34 -0.42", "O15 -1.708 -2.538 -0.301 -1.28 -0.79", "Zr16 2.389 -1.351 3.670 +2.66 -0.30", "Zr17 -2.920 -1.370 -1.431 +2.65 -0.56"]}, "references": {"Al_Hf(-1)": "One Al lies on a 7-fold site of Hf, with 6 O at 1.89 to 2.12 Å.", "Y_Hf(-1)": "One Y lies on a 7-fold site of Hf, with 7 O at 2.16 to 2.35 Å."}, "primitive_cell_Å": ["0.0000 5.0511 0.0000", "-0.0077 0.0000 5.0781", "5.2654 0.0000 -0.0080"], "supercell_matrix": [[-2, 1, -1], [1, -2, -1], [-1, -2, 1]], "nearest_image_Å": 12.5}, "run_times": ["r²SCAN relaxation in VASP, with core levels and a triplet's single point, 3 runs (144 atoms): 928 to 1,010 s each on 16 vCPUs (AMD EPYC).", "r²SCAN relaxation of the perfect cell in VASP, with core levels (144 atoms): 748 s on 16 vCPUs (AMD EPYC).", "r²SCAN single point in VASP, and its Bader charges in critic2, 4 runs (144 atoms): 177 to 308 s each on 16 vCPUs (AMD EPYC, Intel Xeon).", "r²SCAN single points without a core hole and with each, in VASP, from a semilocal warm-up, 4 runs (144 atoms): 366 to 1,231 s each on 16 vCPUs (AMD EPYC, Intel Xeon).", "HSE06 single point without a core hole, in VASP, from a semilocal warm-up, 4 runs (144 atoms): 1,071 to 1,790 s each on 16 vCPUs (AMD EPYC).", "HSE06 single point with a core hole, in VASP, from a semilocal warm-up, 9 runs (144 atoms): 953 to 1,737 s each on 16 vCPUs (AMD EPYC, Intel Xeon).", "PBEsol single points without a core hole and with each, in VASP, from a semilocal warm-up, 4 runs (144 atoms): 247 to 908 s each on 16 vCPUs (AMD EPYC).", "PBEsol single point without a core hole, in VASP, from a semilocal warm-up (144 atoms): 122 s on 16 vCPUs (AMD EPYC)."]}